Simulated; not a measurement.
{"formula": "CrFe5Co6", "space_group": "Immm", "property": "magnetic ground state among collinear orders", "method": {"name": "r²SCAN", "program": "dft", "known_error": "On metals of V to Ni other than oxides and halides in our tests, it told rightly whether a magnet has a net moment or is an antiferromagnet in 82 of 96, made strong magnets' net moments 14% too large on average, and gave moments to 13 of 22 that have no magnetic order. Its competing phases and elements may have used any of our builds. Put on one zero, their energies agreed within 0.13 meV per atom in nine of ten, but about one magnetic run in fifty ended in another state."}, "notes": ["The moments are spins alone, and a site's is that within a sphere whose radius is about 0.4 of its atom's shortest bond.", "A label such as Fe1 counts that element's sites, in the structure's order.", "The polarisation is averaged over about 0.1 eV.", "Moments that are too large can reverse the polarisation's sign, as they do in iron.", "r²SCAN puts the magnetic metals Cr, Fe and Co too low in energy beside many of their compounds, so one that has been made can seem unstable, most of all where that element is among its competing phases.", "In our tests r²SCAN made most magnetic metals' net moments too large, a few by over half. A weak moment can be several times too large, and even a large one may not be real."], "caution": "Some of these results are doubtful; see the notes after them.", "structure": {"cell": {"a": 4.025, "b": 5.682, "c": 12.057}, "sites": [["Cr", "2a", 0, 0, 0], ["Fe", "2d", 0.5, 0, 0.5], ["Fe", "4i", 0, 0, 0.3331], ["Fe", "4j", 0.5, 0, 0.1652], ["Co", "4h", 0, 0.2459, 0.5], ["Co", "8l", 0, 0.2525, 0.1686]], "relaxed_in": "r²SCAN", "starting_structure": "a calculated one from the Alexandria database"}, "values": {"magnetic_order": "ferromagnetic", "kind_of_order_is_decided_in_this_method": true, "net_moment_μB_per_formula_unit": 27.72, "magnetisation_T": 2.34, "site_moments_μB": {"Cr": 2.36, "Fe1": 3.08, "Fe2": 3.06, "Fe3": 3.08, "Co1": 1.84, "Co2": 1.89}, "spin_polarisation_at_fermi_level_percent": 67, "list_of_orders": [{"order": "parallel spins", "energy_meV_per_magnetic_atom": 0}, {"order": "Cr opposed to Fe and Co (spins opposed in none of the Co2–Fe3 pairs at 2.45 Å, none of the Co1–Fe1 pairs at 2.45 Å and all of the Co1–Cr pairs at 2.48 Å)", "energy_meV_per_magnetic_atom": 60}, {"order": "parallel spins on Cr, Fe2, Fe3, Co1 and Co2 with Fe1 opposed", "energy_meV_per_magnetic_atom": 157}, {"order": "spins opposed in all of the Co2–Fe3 pairs at 2.45 Å, none of the Co1–Fe1 pairs at 2.45 Å and none of the Co1–Cr pairs at 2.48 Å", "energy_meV_per_magnetic_atom": 192}]}, "ground_state": {"method": "r²SCAN", "program": "dft", "energy_above_hull_meV_per_atom": 39}, "notes_on_the_results": {"notes": ["By their coarse meshes of k-points, the list's energies can be several meV off.", "This is the lowest state found from 48 collinear starts. The list's distances and energies, per Cr or Fe or Co atom, are from rougher runs with fewer k-points, on the structure relaxed from parallel spins. With the two compared states relaxed and with the full k-points, the best other state lies 56 meV per Cr or Fe or Co atom higher. The list leaves out further states, from +215 up."]}}